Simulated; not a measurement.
{"formula": "TiTa3Mn8", "space_group": "P3m1", "property": "relaxed structure and formation energy", "method": {"name": "r²SCAN", "program": "dft", "known_error": "On magnetic metals in our tests, it missed measured formation enthalpies by 0.08 eV per atom and volumes by 2% on average. Its competing phases and elements may have used any of our builds. Put on one zero, their energies agreed within 0.13 meV per atom in nine of ten, but about one magnetic run in fifty ended in another state."}, "notes": ["A learned potential took the relaxation's first steps, and DFT finished it. No distortion of lower symmetry was looked for, except any that an order of spins or orbitals brings, so the crystal may be unstable against one.", "In our tests the cohesive energies of 22 transition metals missed by 0.4 eV per atom on average, and a compound carries its elements' errors in proportion.", "The states at the Fermi level are averaged over about 0.1 eV.", "A label such as Ta1 counts that element's sites, in the structure's order.", "The formation energy is relative to ω-Ti (lower in r²SCAN than its usual form), bcc Ta and antiferromagnetic δ-Mn (lower in r²SCAN than its usual form).", "Our list of phases has no other structure of this formula, so none was compared.", "A non-collinear magnetic order, of which none was calculated, may be lower.", "r²SCAN can give a metal moments that are too large, or that the real one lacks, and can choose the wrong order."], "caution": "Some of these results are doubtful; see the notes after them.", "values": {"formation_energy_eV_per_atom": -0.101, "energy_above_hull_meV_per_atom": 3, "cohesive_energy_eV_per_atom": 4.63, "band_gap_eV": 0.0, "states_at_fermi_level_per_eV_per_atom": 0.74, "unenhanced_sommerfeld_coefficient_mJ_per_K2_per_mol_of_atoms": 1.75, "density_g_per_cm3": 10.05, "volume_Å3_per_atom": 14.19, "magnetic_order": "antiferromagnetic", "kind_of_order_is_decided_in_this_method": true, "net_moment_μB_per_formula_unit": 0.0, "formation_energy_with_spin_orbit_eV_per_atom": -0.105, "band_gap_with_spin_orbit_eV": 0.0, "states_at_fermi_level_with_spin_orbit_per_eV_per_atom": 0.74, "dimensions_of_bonding": 3, "is_polar": true, "nearest_neighbours_Å": {"Mn–Mn": 2.41, "Ta–Mn": 2.87, "Ti–Mn": 2.87}, "neighbours": {"Ti": "12 Mn (6 at 2.87, 3 at 2.89 and 3 at 2.92 Å) and 4 Ta (1 at 2.89 and 3 at 3.07 Å)", "Ta1": "12 Mn (6 at 2.88, 3 at 2.90 and 3 at 2.92 Å), 1 Ti at 2.89 Å and 3 Ta at 3.07 Å", "Ta2": "12 Mn (6 at 2.88, 3 at 2.90 and 3 at 2.92 Å) and 4 Ta (1 at 2.88 and 3 at 3.07 Å)", "Ta3": "12 Mn (6 at 2.87, 3 at 2.89 and 3 at 2.92 Å), 1 Ta at 2.88 Å and 3 Ti at 3.07 Å", "Mn1": "6 Mn (3 at 2.48 and 3 at 2.49 Å) and 6 Ta at 2.92 Å [icosahedron]", "Mn2": "6 Mn (3 at 2.47 and 3 at 2.48 Å), 3 Ti at 2.92 Å and 3 Ta at 2.92 Å [icosahedron]", "Mn3": "6 Mn at 2.41 to 2.56 Å, 2 Ti at 2.87 Å and 4 Ta (2 at 2.88, 1 at 2.89 and 1 at 2.90 Å) [icosahedron]", "Mn4": "6 Mn (2 at 2.41, 2 at 2.48 and 2 at 2.56 Å), 5 Ta (2 at 2.87, 2 at 2.88 and 1 at 2.90 Å) and 1 Ti at 2.89 Å [icosahedron]"}, "lowest_mixture_of_other_formulas": [{"formula": "TaMn2", "space_group": "P6_3/mmc", "share_of_atoms": 0.75, "formation_energy_eV_per_atom": -0.095, "structure_is_from": "the Materials Project"}, {"formula": "TiMn2", "space_group": "P6_3/mmc", "share_of_atoms": 0.25, "formation_energy_eV_per_atom": -0.134, "structure_is_from": "the Materials Project"}], "energy_above_that_mixture_meV_per_atom": 3}, "structure": {"cell": {"a": 4.969, "c": 7.961}, "sites": [["Ti", "1a", 0, 0, 0], ["Ta", "1a", 0, 0, 0.363], ["Ta", "1b", "1/3", "2/3", 0.5], ["Ta", "1b", "1/3", "2/3", 0.8618], ["Mn", "1c", "2/3", "1/3", 0.4313], ["Mn", "1c", "2/3", "1/3", 0.9321], ["Mn", "3d", 0.4949, 0.5051, 0.1804], ["Mn", "3d", 0.8381, 0.1619, 0.6823]], "relaxed_in": "r²SCAN", "before_relaxation": {"source": "a guess, made by putting other elements into another crystal's structure, and relaxing or resizing it with learned potentials", "space_group": "P3m1", "cell": {"a": 4.852, "c": 7.954}, "sites": [["Ti", "1a", 0, 0, 0], ["Ta", "1a", 0, 0, 0.3702], ["Ta", "1b", "1/3", "2/3", 0.5], ["Ta", "1b", "1/3", "2/3", 0.8697], ["Mn", "1c", "2/3", "1/3", 0.4361], ["Mn", "1c", "2/3", "1/3", 0.9347], ["Mn", "3d", 0.4997, 0.5003, 0.1855], ["Mn", "3d", 0.8343, 0.1657, 0.6845]]}}, "notes_on_the_results": {"notes": ["The values with spin–orbit coupling rest on a further run, with no atom moved and the spins started along c. All the others leave it out. The coupling's change in the states at the Fermi level is only rough, above all near a band's edge, since its tetrahedra aren't corrected for the bands' curvature.", "The hull is built from a list of measured and predicted phases of these elements, in the same method. Most of those were relaxed by a learned potential and then loosely by DFT, which in a few left the potential's cell as it was. Where a further search of such a phase's structure and magnetic order ended lower and lowers the hull, that result counts.", "The relaxed crystal is itself among the listed phases, one built by analogy with a form of Ta₃Mn₈Os.", "In its magnetic order, a distortion strains the crystal by up to 1.3% and shifts atoms by up to 0.08 Å, which is averaged out in the structure that is given."]}, "run_times": {"relaxation_and_ground_state": ["The learned potential PET-OMat, first guess at the structure, which DFT may not use (12 atoms): 7 s on 4 vCPUs (Intel Xeon).", "r²SCAN single point, 3 runs (12 atoms, spin-polarised): from 53 s (75 k-points) to 4.0 min (320 k-points, light settings) on 4 vCPUs (AMD EPYC), summing to 6.3 min.", "r²SCAN relaxation, 10 runs (spin-polarised): from 33 s (12 atoms, 243 k-points, 8 steps) to 2.5 min (24 atoms, 128 k-points, 8 steps) on 16 vCPUs (AMD EPYC), summing to 13 min.", "r²SCAN single point, 21 runs (12 atoms, light settings): from 20 s (320 k-points) to 86 s (320 k-points, spin-polarised) on 4 vCPUs (AMD EPYC), summing to 13 min.", "r²SCAN single point, 55 runs (spin-polarised): from 12 s (12 atoms, 384 k-points, light settings) to 1.9 min (24 atoms, 192 k-points, light settings) on 16 vCPUs (AMD EPYC), summing to 33 min.", "r²SCAN single point with band energies (24 atoms, 280 k-points, bands at 195 k-points, spin-polarised): 3.0 min on 16 vCPUs (AMD EPYC).", "r²SCAN single point with density of states (24 atoms, 54 k-points, 432-point k-mesh for the density of states, spin-polarised): 89 s on 16 vCPUs (AMD EPYC).", "r²SCAN+SOC single point with density of states (24 atoms, 54 k-points, 432-point k-mesh for the density of states): 3.0 min on 16 vCPUs (AMD EPYC).", "Together these used 16 vCPU-hours."]}}